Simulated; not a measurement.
{"formula": "Ni6RhPt", "space_group": "P4/mmm", "property": "Bader charges", "method": {"name": "r²SCAN, with Bader's analysis of the density", "program": "our DFT code", "known_error": "In our tests on over 100 crystals, our DFT code's and VASP's mean charges of an element differed by 0.01 e in the median, and by about 0.3 e at most, in perchlorates, where our DFT code's match a calculation with all the electrons."}, "notes": ["Sites are numbered by element in the order of the structure's list, and are given only where an element's atoms differ by 0.05 e or more.", "A Bader charge is not an oxidation state: in a salt it's usually smaller, and in an alloy it also counts how the atoms share the space.", "Our own script averages the atoms' charges, and gives any maximum of the density on a bond between two like atoms of a non-metal or metalloid to those atoms.", "Electrons between the atoms, as in an electride, count as an atom's unless the density has a maximum there.", "The values leave out spin–orbit coupling.", "The remaining notes are on the crystal's structure and ground state.", "The magnetic orders were compared without spin–orbit coupling, which is strong on Rh, and can change which is lowest.", "r²SCAN can give a metal moments that are too large, or that the real one lacks, and can choose the wrong order."], "values": {"mean_charges_e": {"Ni": 0.17, "Rh": -0.33, "Pt": -0.7}, "charges_of_unlike_sites_e": {"Ni1": 0.11, "Ni2": 0.23, "Ni3": 0.17}, "mean_basin_volumes_Å3": {"Ni": 10.4, "Rh": 14.5, "Pt": 16.6}}, "structure": {"cell": {"a": 3.608, "c": 7.204}, "sites": [["Ni", "1a", 0, 0, 0], ["Ni", "1b", 0, 0, 0.5], ["Ni", "4i", 0, 0.5, 0.2466], ["Rh", "1c", 0.5, 0.5, 0], ["Pt", "1d", 0.5, 0.5, 0.5]], "relaxed_in": "r²SCAN", "starting_structure": "a calculated one from the Alexandria database"}, "ground_state": {"method": "r²SCAN", "program": "our DFT code", "energy_above_hull_meV_per_atom": 7, "magnetic_order": "ferromagnetic"}, "run_times": {"this_property": ["Our DFT code, r²SCAN single point with Bader charges (8 atoms, 968 k-points, spin-polarised): 2.1 min on 4 vCPUs (Intel Xeon)."]}}